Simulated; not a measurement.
{"film": "amorphous In–Ga–Zn oxide (In:Ga:Zn = 4:1:1)", "defect": "an oxygen vacancy", "method": "Plane-wave PAW DFT in VASP 6.6.1, with the potentials In_d, Ga_d_GW, Zn, O and H, at 450 eV, in a periodic amorphous cell of about 72 metal atoms, made self-consistent at the one k-point (¼, ¼, ¼). Each run begins with a rough one in PBEsol, which in a charged cell gives a BRMIX warning, as it starts from neutral atoms. Every run is a single point at a structure that r²SCAN relaxed in our DFT code, in a cell that a learned potential had quenched. A defect's structure is a minimum from a search about one site. It needn't be the lowest there, nor its charge the stable one. The cell has one defect for about 100 O, and a uniform background cancels any charge. Its O are matched to the perfect film's by the least movement, which also names any vacant site, and a distance from the defect is from the nearest of that site and its H. r²SCAN and LAK are meta-GGAs, and HSE06 is a screened hybrid. A quadrupole coupling, as NMR sees it, is C_Q = eQV_zz/h, where V_zz is the largest principal value in size of the electric field gradient at the nucleus, with the atoms at rest and no spin. η is that tensor's asymmetry, from 0 to 1, and near 1 the sign of C_Q means little. Q is 2.85783 for ²H, −25.58 for ¹⁷O, 772 for ¹¹⁵In, 107 for ⁷¹Ga and 122 for ⁶⁷Zn, in mb (Pyykkö, Mol. Phys. 116, 1328, 2018), the last good to 8%. The cores are frozen, so their polarisation is left out. The atoms described are any H, any hydroxyl's O, the nearest metal to any H on metal and, where electrons are trapped, the nearby metal or pair of metals whose spheres gain most s electrons in r²SCAN. Beside an H, those must also match the metals that hold the electrons in our DFT code. If that leaves no O or no metal, the most changed one is added, which is that within 4 Å whose 1s level the defect moves most, up or down. In, Ga and Zn count as bonded to O within 2.65, 2.35 and 2.5 Å, and to H within 2.45, 2.2 and 2.25, and H to O within 1.3.", "film's_making": "The film is modelled by 7 cubic, periodic and stoichiometric cells of 174 atoms, with no surface and no hydrogen of their own. A learned potential cooled each from a melt, at 10 K/ps from 1,900 to 700 K, at no pressure. 1 more of this film's cells was dropped for beginning to crystallise. r²SCAN relaxed the cells to zero pressure, though a cube keeps a shear stress of about 1 GPa, and aged them: it put a vacancy (neutral, and +2) or a proton at each O, or a hydride beside each metal atom, relaxed, undid that and relaxed again, and kept any form that was over 0.04 eV lower with no O–O or metal–metal bond. A wider search can still find lower ones. A sputtered or ALD film isn't made so, and its structure may differ.", "known_errors": "Against PySCF's r²SCAN with all electrons in 11 small molecules, the gradients at In, Ga and Zn were on average 10 to 12% too small with the usual potentials, and 2 to 4% with semicore ones, which free the next s and p shells. With either they were about 4% too small at O, and 3% too large at H. In four cells of amorphous InGaZnO₄, semicore potentials raised In's by 10%, Ga's by 9% and Zn's by 4%. No value here is corrected for that. In five defects' cells with the usual potentials, a cutoff of 600 eV or four k-points moved an element's in r²SCAN by under 1% on average. No larger cell was tried, and no second code has repeated a film.", "lab_check": "Against seven measured couplings of Zn, Ga and O in crystalline oxides and hydroxides, r²SCAN's median miss was 20%, which misses our bar of 15%, LAK's 20% and HSE06's 18%. r²SCAN's were 20 to 26% too small at three Ga, 43% at the one Zn, and up to 17% too large at three O. With semicore potentials, which we tried afterwards, its median miss was 18%. We found none at In or H, or in a film.", "series": "Quadrupole couplings: oxygen vacancies in amorphous In–Ga–Zn oxide (In:Ga:Zn = 4:1:1)", "cell": {"name": "cell 7, site 130", "atoms_with_no_defect": "In48 Ga12 Zn12 O102", "side_Å": 13.24, "film's_density_g/cm³": 6.37}, "charge": "+2", "metals_about_the_vacant_site_in_the_perfect_film": "In4", "atoms_within_4_Å_of_the_defect_or_described_below,_by_their_numbers_in_this_cell,_xyz_in_Å": "the vacant site: 0.00 0.00 0.00; In 23: 0.78 1.69 -0.72; O 138: -0.70 -0.98 -1.93; O 88: -1.28 1.88 -0.57; O 105: 2.08 -1.19 0.48; In 40: 0.89 -2.19 -0.96; O 149: 1.32 1.64 1.44; In 24: 1.22 -0.55 2.22; In 26: -2.34 0.21 -1.25; O 84: -0.67 -2.65 0.58; O 148: -0.75 -0.53 2.73; O 104: 2.73 0.81 -1.11; O 113: -3.05 -0.62 0.49; O 161: 0.20 1.75 -2.90; In 22: 0.57 -0.27 -3.55; In 25: -2.32 -2.19 1.76; O 110: 1.95 -1.57 -2.65; Ga 48: 3.73 -0.35 0.12; O 126: -1.41 2.62 2.44; Ga 49: 0.42 2.93 2.54; In 11: -2.43 0.89 2.96; O 75: 1.80 3.41 -1.03", "about_this_form": ["A wider search in r²SCAN has since found a lower form at this site and charge.", "The perfect film here is a lower form of the cell, to which the search for this defect led.", "The film doesn't go back once this defect is undone, so its changes include a lasting rearrangement."], "nuclei": [{"nucleus": "¹⁷O of atom 75", "is": "the most changed O within 4 Å", "neighbours_(and_how_many_O_each_metal_has)": "In at 2.02 Å (5 O), In at 2.03 Å (6 O), Zn at 2.09 Å (5 O)", "from_the_defect_Å": 3.99, "in_the_perfect_film": "Zn at 1.97 Å (4 O), In at 2.10 Å (6 O), In at 2.11 Å (6 O), In at 2.39 Å (6 O)", "moved_from_there_Å": 0.82, "in_the_perfect_film_in_r²SCAN": {"C_Q_MHz": 3.31, "η": 0.62}, "C_Q_MHz": {"r²SCAN": -3.78, "LAK": 3.5, "HSE06": -4.1}, "η": {"r²SCAN": 0.98, "LAK": 0.99, "HSE06": 0.94}}, {"nucleus": "¹¹⁵In of atom 24", "is": "the most changed metal within 4 Å", "neighbours": "O at 2.04, 2.04, 2.07, 2.33 and 2.48 Å; nearest metal In at 3.25 Å", "from_the_defect_Å": 2.59, "in_the_perfect_film": "O at 2.06, 2.08, 2.11, 2.18 and 2.27 Å; nearest metal In at 3.21 Å", "moved_from_there_Å": 0.48, "in_the_perfect_film_in_r²SCAN": {"C_Q_MHz": 326, "η": 0.19}, "C_Q_MHz": {"r²SCAN": 318, "LAK": 317, "HSE06": 336}, "η": {"r²SCAN": 0.61, "LAK": 0.61, "HSE06": 0.61}}], "other_atoms_within_4_Å": {"columns": "the atom (and its neighbours), its distance from the defect in Å, C_Q in MHz in the perfect film in r²SCAN, the same here in r²SCAN, LAK and HSE06, and η here in r²SCAN", "rows": ["In 23 (5 O, was 6 O) 2.00 -286 -243 -240 -259 0.40", "O 138 (In4) 2.27 3.16 -1.01 -0.89 -1.11 0.92", "O 88 (In3, was In4) 2.35 -1.76 2.75 2.60 2.83 0.76", "O 105 (In2GaZn) 2.45 2.86 4.53 4.31 4.70 0.13", "In 40 (6 O, was 7 O) 2.55 -182 139 136 148 0.94", "O 149 (In2GaZn) 2.55 -2.09 -1.72 -1.62 -1.82 0.76", "In 26 (5 O) 2.66 -94 113 111 121 0.89", "O 84 (In3) 2.79 4.12 4.61 4.23 4.95 0.44", "O 148 (In4) 2.88 2.62 -3.95 -3.66 -4.20 0.53", "O 104 (In2GaZn) 3.05 2.78 2.93 2.81 3.06 0.70", "O 113 (In3) 3.15 5.18 5.18 4.76 5.48 0.43", "O 161 (In4) 3.39 -2.59 -2.25 -2.12 -2.38 0.60", "In 22 (5 O) 3.61 -93 78 76 84 0.97", "In 25 (6 O) 3.64 91 114 113 121 0.89", "O 110 (In3) 3.65 3.81 4.24 3.92 4.46 0.38", "Ga 48 (5 O) 3.75 13.5 9.2 9.2 9.3 0.70", "O 126 (In2Ga) 3.85 5.39 5.97 5.52 6.24 0.44", "Ga 49 (4 O) 3.90 10.8 7.5 7.4 7.7 0.71", "In 11 (5 O) 3.93 287 340 337 357 0.69"]}, "run_times": ["r²SCAN ground state, with core levels and field gradients, in VASP, 2 runs (173 to 174 atoms): 468 to 732 s each on 16 vCPUs (AMD EPYC).", "LAK ground state, with core levels and field gradients, in VASP (173 atoms): 743 s on 16 vCPUs (AMD EPYC).", "HSE06 ground state, with core levels and field gradients, in VASP (173 atoms): 3,878 s on 16 vCPUs (AMD EPYC)."]}